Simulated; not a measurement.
{"formula": "ScMg3Ag", "space_group": "Pnma", "property": "Bader charges", "method": {"name": "r²SCAN, with Bader's analysis of the density", "program": "our DFT code", "known_error": "In our tests on over 100 crystals, our DFT code's and VASP's mean charges of an element differed by 0.01 e in the median, and by about 0.3 e at most, in perchlorates, where our DFT code's match a calculation with all the electrons."}, "notes": ["Sites are numbered by element in the order of the structure's list, and are given only where an element's atoms differ by 0.05 e or more.", "A Bader charge is not an oxidation state: in a salt it's usually smaller, and in an alloy it also counts how the atoms share the space.", "Our own script averages the atoms' charges, and gives any maximum of the density on a bond between two like atoms of a non-metal or metalloid to those atoms.", "Electrons between the atoms, as in an electride, count as an atom's unless the density has a maximum there."], "caution": "The crystal's structure or ground state is in some doubt; see the notes after the results.", "structure": {"cell": {"a": 9.689, "b": 3.303, "c": 13.363}, "sites": [["Sc", "4c", 0.1488, 0.25, 0.0286], ["Mg", "4c", 0.0903, 0.25, 0.4292], ["Mg", "4c", 0.3684, 0.25, 0.3199], ["Mg", "4c", 0.3828, 0.25, 0.7368], ["Ag", "4c", 0.1341, 0.25, 0.6372]], "relaxed_in": "r²SCAN", "starting_structure": "a calculated one from the Alexandria database"}, "values": {"mean_charges_e": {"Sc": 0.99, "Mg": 0.69, "Ag": -3.08}, "charges_of_unlike_sites_e": {"Mg1": 1.12, "Mg2": 0.14, "Mg3": 0.83}, "mean_basin_volumes_Å3": {"Sc": 18.1, "Mg": 14.8, "Ag": 44.5}}, "ground_state": {"method": "r²SCAN", "program": "our DFT code", "energy_above_hull_meV_per_atom": 37, "magnetic_order": "ferromagnetic", "kind_of_order_is_decided_in_this_method": false}, "notes_on_the_results": {"notes": ["The remaining notes are on the crystal's structure and ground state.", "The magnetic order is undecided, since the lowest states are too close to rank with confidence. DFT often gives a metal weak moments that the real one lacks, so this one's may not be real."]}, "run_times": {"this_property": ["Our DFT code, r²SCAN single point with Bader charges (20 atoms, 270 k-points, spin-polarised): 79 s on 16 vCPUs (AMD EPYC)."]}}